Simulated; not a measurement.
{"material": "Pt(001) on V₂C(110) (ζ-Fe₂N structure)", "family": "metal films on ceramics with which they would react", "design": {"metal": "Pt(001)", "substrate": "V2C(110)"}, "interface": "Pt(001) on V₂C(110) (ζ-Fe₂N structure)", "metal_structure": "fcc", "model": "A clean film on a clean face, at 0 K. It is strained to a common cell with at least six of its atoms to a layer, and never to a smaller one or a multiple of that, even where the two lattices match, so it usually meets the face at many different sites. The work of adhesion is the work to part them, or twice the metal's surface energy if that is less. The contact angle follows from it by the Young–Dupré equation.", "method": "r²SCAN+rVV10 with PAW at 450 eV, in the DFT code. The learned potential PET-MAD searched for the face's reconstruction and the film's placing, and DFT relaxed the lowest that it found, with the ceramic's lower half held and the film's outer layers rigid. There is no dipole correction. Each material's crystal and surface energy, and an insulator's band edges, were calculated once beforehand, and aren't among this design's timed runs.", "check_against_measurements": {"summary": "This method failed its check. On 45 pairs that would react, changes in the work of adhesion were 1.3 J/m² from those of liquid drops, mostly read at second hand, where 0.45 was allowed and predicting none gives 0.94. Under half of the large changes had the right sign. The drops' works were divided by 0.78, for temperature. A real drop lies on the products of its reaction, while this film lies on the unreacted crystal. The angle was not scored, and the height and any barrier are unchecked.", "properties": {}}, "caution": "Some of these results are doubtful; see the notes after them.", "work_of_adhesion_J_per_m2": 5.0, "work_to_part_J_per_m2": 5.62, "work_to_part_before_sides_relax_J_per_m2": 7.51, "work_to_part_by_PET_MAD_J_per_m2": 4.7, "given_back_as_sides_relax_J_per_m2": {"film": 1.37, "ceramic": 0.53}, "contact_angle_degrees": 0, "metal_surface_energy_J_per_m2": 2.5, "ceramic_surface_energy_mean_of_both_faces_J_per_m2": 3.64, "first_layer_above_highest_ceramic_atom_angstrom": 1.2, "first_layer_to_nearest_ceramic_atom": {"Pt–V": {"least_angstrom": 2.45, "mean_angstrom": 2.58, "film_atoms": 9, "film_atoms_near_the_least": 9, "near_means_within_angstrom": 0.35}, "Pt–C": {"least_angstrom": 2.01, "mean_angstrom": 2.75, "film_atoms": 9, "film_atoms_near_the_least": 4, "near_means_within_angstrom": 0.35}}, "in_the_top_angstrom_of_a_cell_of_the_bare_face": "4 V and 2 C", "area_angstrom2": 72.8, "film_principal_strains": [0.0636, -0.0135], "angle_as_laid_between_film_shortest_in_plane_bond_and_face_shortest_repeat_degrees": 36.1, "k_mesh": [3, 3, 1], "crystals": ["V₂C is indexed in Pbcn, with a = 4.503 Å, b = 5.727 Å, c = 4.994 Å, as DFT relaxed it. It started from the Crystallography Open Database's entry 1533881, which PET-MAD relaxed first."], "structure_relaxed_by_PET_MAD": {"cell_angstrom": [[-7.286, 4.994, 0.0], [-7.286, -4.994, 0.0], [0.0, 0.0, 28.014]], "elements": ["V", "V", "V", "V", "V", "V", "V", "V", "C", "C", "C", "C", "C", "C", "C", "C", "V", "V", "V", "V", "V", "V", "V", "V", "V", "V", "V", "V", "V", "V", "V", "V", "C", "C", "C", "C", "C", "C", "C", "C", "V", "V", "V", "V", "V", "V", "V", "V", "V", "V", "V", "V", "V", "V", "V", "V", "C", "C", "C", "C", "C", "C", "C", "C", "V", "V", "V", "V", "V", "V", "V", "V", "Pt", "Pt", "Pt", "Pt", "Pt", "Pt", "Pt", "Pt", "Pt", "Pt", "Pt", "Pt", "Pt", "Pt", "Pt", "Pt", "Pt", "Pt", "Pt", "Pt", "Pt", "Pt", "Pt", "Pt", "Pt", "Pt", "Pt", "Pt", "Pt", "Pt", "Pt", "Pt", "Pt", "Pt", "Pt", "Pt"], "positions_angstrom": [[-3.346, 2.138, 5.5], [-10.632, 2.138, 5.5], [-6.988, 0.359, 5.5], [-6.988, -4.635, 5.5], [-11.749, -0.462, 6.363], [-4.463, -0.462, 6.363], [-8.106, -2.035, 6.362], [-8.106, 2.958, 6.362], [-6.268, 3.677, 5.989], [-6.268, -1.317, 5.989], [-9.911, -1.181, 5.989], [-2.626, -1.181, 5.989], [-7.427, -3.745, 7.144], [-7.427, 1.249, 7.144], [-3.784, 1.248, 7.144], [-11.07, 1.248, 7.144], [-1.968, 0.386, 7.074], [-9.254, 0.386, 7.074], [-5.611, 2.11, 7.074], [-5.611, -2.884, 7.074], [-10.301, -2.076, 7.968], [-10.301, 2.918, 7.968], [-13.944, -0.422, 7.967], [-6.658, -0.422, 7.967], [-7.798, -2.879, 8.883], [-7.798, 2.115, 8.883], [-4.155, 0.382, 8.883], [-11.441, 0.382, 8.883], [-8.856, -0.379, 9.702], [-1.57, -0.379, 9.702], [-5.213, 2.876, 9.702], [-5.213, -2.118, 9.702], [-7.048, 3.746, 9.756], [-7.048, -1.248, 9.756], [-10.691, -1.248, 9.756], [-3.406, -1.248, 9.756], [-8.201, -3.75, 10.659], [-8.194, 1.244, 10.65], [-4.557, 1.261, 10.659], [-11.846, 1.25, 10.652], [-6.382, 0.372, 10.703], [-13.676, 0.374, 10.701], [-10.027, -2.864, 10.714], [-10.027, 2.12, 10.698], [-11.098, -0.38, 11.545], [-3.802, -0.368, 11.525], [-7.442, -2.122, 11.549], [-7.433, 2.873, 11.533], [-5.02, 2.146, 12.432], [-5.044, -2.858, 12.401], [-1.385, 0.364, 12.43], [-8.672, 0.325, 12.389], [-13.38, -0.385, 13.294], [-6.09, -0.391, 13.27], [-9.739, -2.12, 13.308], [-9.732, 2.878, 13.186], [-11.576, -1.252, 13.356], [-4.268, -1.229, 13.272], [-7.932, -1.26, 13.345], [-7.93, 3.743, 13.313], [-5.414, 1.273, 14.191], [-12.717, 1.278, 14.218], [-9.068, -3.784, 14.21], [-9.05, 1.202, 14.092], [-3.626, 0.378, 14.283], [-10.918, 0.408, 14.188], [-7.257, 2.106, 14.217], [-7.265, -2.881, 14.286], [-8.338, -0.4, 15.119], [-1.075, -0.444, 15.111], [-4.788, 2.93, 15.165], [-4.742, -2.036, 15.006], [-7.066, 2.839, 16.665], [-10.445, 4.485, 16.631], [-11.696, 1.996, 17.286], [-13.356, 0.235, 15.953], [-13.165, 5.414, 15.976], [-14.179, 3.064, 16.577], [-16.84, 2.071, 16.005], [-9.534, 2.148, 15.805], [-17.781, 4.469, 16.453], [-5.519, 2.754, 18.69], [-8.192, 4.567, 18.446], [-9.442, 2.211, 18.598], [-11.301, -0.06, 18.816], [-10.517, 6.263, 18.562], [-12.264, 4.125, 18.646], [-13.862, 1.61, 18.719], [-14.528, 5.61, 18.424], [-16.168, 3.407, 18.478], [-7.652, 2.527, 20.551], [-10.08, 4.192, 20.551], [-11.699, 1.972, 20.551], [-13.318, -0.248, 20.551], [-12.509, 5.856, 20.551], [-14.128, 3.637, 20.551], [-15.747, 1.417, 20.551], [-9.27, 0.307, 20.551], [-18.175, 3.082, 20.551], [-5.628, 2.804, 22.514], [-8.056, 4.469, 22.514], [-9.675, 2.249, 22.514], [-11.294, 0.03, 22.514], [-10.485, 6.134, 22.514], [-12.104, 3.914, 22.514], [-13.723, 1.694, 22.514], [-14.532, 5.579, 22.514], [-16.151, 3.359, 22.514]]}, "structure_relaxed_by_DFT": {"cell_angstrom": [[-7.286, 4.994, 0.0], [-7.286, -4.994, 0.0], [0.0, 0.0, 28.014]], "elements": ["V", "V", "V", "V", "V", "V", "V", "V", "C", "C", "C", "C", "C", "C", "C", "C", "V", "V", "V", "V", "V", "V", "V", "V", "V", "V", "V", "V", "V", "V", "V", "V", "C", "C", "C", "C", "C", "C", "C", "C", "V", "V", "V", "V", "V", "V", "V", "V", "V", "V", "V", "V", "V", "V", "V", "V", "C", "C", "C", "C", "C", "C", "C", "C", "V", "V", "V", "V", "V", "V", "V", "V", "Pt", "Pt", "Pt", "Pt", "Pt", "Pt", "Pt", "Pt", "Pt", "Pt", "Pt", "Pt", "Pt", "Pt", "Pt", "Pt", "Pt", "Pt", "Pt", "Pt", "Pt", "Pt", "Pt", "Pt", "Pt", "Pt", "Pt", "Pt", "Pt", "Pt", "Pt", "Pt", "Pt", "Pt", "Pt", "Pt"], "positions_angstrom": [[-3.346, 2.138, 5.5], [-10.632, 2.138, 5.5], [-6.988, 0.359, 5.5], [-6.988, -4.635, 5.5], [-11.749, -0.462, 6.363], [-4.463, -0.462, 6.363], [-8.106, -2.035, 6.362], [-8.106, 2.958, 6.362], [-6.268, 3.677, 5.989], [-6.268, -1.317, 5.989], [-9.911, -1.181, 5.989], [-2.626, -1.181, 5.989], [-7.427, -3.745, 7.144], [-7.427, 1.249, 7.144], [-3.784, 1.248, 7.144], [-11.07, 1.248, 7.144], [-1.968, 0.386, 7.074], [-9.254, 0.386, 7.074], [-5.611, 2.11, 7.074], [-5.611, -2.884, 7.074], [-10.301, -2.076, 7.968], [-10.301, 2.918, 7.968], [-13.944, -0.422, 7.967], [-6.658, -0.422, 7.967], [-7.798, -2.879, 8.883], [-7.798, 2.115, 8.883], [-4.155, 0.382, 8.883], [-11.441, 0.382, 8.883], [-8.856, -0.379, 9.702], [-1.57, -0.379, 9.702], [-5.213, 2.876, 9.702], [-5.213, -2.118, 9.702], [-7.048, 3.746, 9.756], [-7.048, -1.248, 9.756], [-10.691, -1.248, 9.756], [-3.406, -1.248, 9.756], [-8.191, -3.752, 10.654], [-8.184, 1.244, 10.647], [-4.544, 1.262, 10.652], [-11.833, 1.253, 10.647], [-6.367, 0.374, 10.7], [-13.661, 0.378, 10.697], [-10.012, -2.866, 10.711], [-10.015, 2.115, 10.691], [-11.075, -0.376, 11.537], [-3.77, -0.361, 11.517], [-7.429, -2.123, 11.54], [-7.412, 2.868, 11.524], [-5.017, 2.153, 12.406], [-5.051, -2.847, 12.381], [-1.38, 0.356, 12.409], [-8.677, 0.31, 12.371], [-13.373, -0.375, 13.248], [-6.083, -0.378, 13.23], [-9.74, -2.141, 13.273], [-9.726, 2.877, 13.172], [-11.581, -1.246, 13.351], [-4.274, -1.218, 13.252], [-7.938, -1.261, 13.344], [-7.929, 3.743, 13.312], [-5.405, 1.278, 14.164], [-12.734, 1.278, 14.183], [-9.063, -3.794, 14.189], [-9.046, 1.207, 14.069], [-3.63, 0.375, 14.28], [-10.924, 0.426, 14.194], [-7.251, 2.109, 14.211], [-7.274, -2.877, 14.286], [-8.332, -0.399, 15.104], [-1.062, -0.462, 15.115], [-4.776, 2.945, 15.146], [-4.708, -2.042, 14.987], [-7.043, 2.855, 16.654], [-10.441, 4.473, 16.616], [-11.699, 2.022, 17.234], [-13.324, 0.229, 15.924], [-13.194, 5.408, 15.936], [-14.188, 3.069, 16.568], [-16.862, 2.067, 15.975], [-9.506, 2.16, 15.781], [-17.768, 4.466, 16.457], [-5.495, 2.746, 18.645], [-8.19, 4.533, 18.444], [-9.462, 2.203, 18.569], [-11.338, -0.046, 18.771], [-10.54, 6.241, 18.528], [-12.286, 4.111, 18.607], [-13.856, 1.591, 18.667], [-14.556, 5.596, 18.358], [-16.16, 3.373, 18.452], [-7.666, 2.523, 20.482], [-10.094, 4.188, 20.482], [-11.713, 1.969, 20.482], [-13.332, -0.251, 20.482], [-12.523, 5.853, 20.482], [-14.142, 3.633, 20.482], [-15.761, 1.414, 20.482], [-9.285, 0.304, 20.482], [-18.19, 3.078, 20.482], [-5.642, 2.801, 22.445], [-8.07, 4.466, 22.445], [-9.69, 2.246, 22.445], [-11.308, 0.026, 22.445], [-10.499, 6.13, 22.445], [-12.118, 3.911, 22.445], [-13.737, 1.691, 22.445], [-14.547, 5.575, 22.445], [-16.166, 3.356, 22.445]]}, "work_of_adhesion_is_capped": "The calculated work to part is larger than the metal's own work of cohesion, so the work of adhesion is the latter. The work to part is the interface's, and a margin of under about 0.1 J/m² doesn't settle which would break first.", "notes_on_the_results": {"warnings": ["The first layer's atoms have moved sideways against one another by 0.9 Å in rms, so that layer has turned or rearranged under the rest of the film, and the results are for that structure. In PET-MAD this placing takes 4.70 J/m² to part, against a median of 4.43 for all 16.", "The ceramic's top, from which the height is taken, is at its highest V, and 0.24 Å above the bare face's. Of the atoms in its outer 1 Å, 7 of 8 V have risen by 0.16 to 0.25 Å and 4 of 4 C have sunk by 0.23 to 0.35 Å. The rest have kept their heights within 0.1 Å.", "Relaxed from where they part, the two sides would give 5.88 J/m². The work to part is less, since a side lies lower when it's relaxed as it was first made.", "By PET-MAD's energies of known phases, these two would react, by 0.26 eV an atom. This is their contact before any new phase has grown."]}, "run_times": ["search of a film's placings with PET-MAD (108 atoms): 125 s on 16 vCPUs (AMD EPYC).", "r²SCAN+rVV10 relaxation of a slab, 6 runs (36 to 108 atoms): 34 to 551 s each on 16 vCPUs (AMD EPYC, Intel Xeon)."]}